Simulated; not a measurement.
{"formula": "Ca2MgAg4Ga3", "space_group": "P-4m2", "property": "Bader charges", "method": {"name": "r²SCAN, with Bader's analysis of the density", "program": "our DFT code", "known_error": "In our tests on over 100 crystals, our DFT code's and VASP's mean charges of an element differed by 0.01 e in the median, and by about 0.3 e at most, in perchlorates, where our DFT code's match a calculation with all the electrons."}, "notes": ["Sites are numbered by element in the order of the structure's list, and are given only where an element's atoms differ by 0.05 e or more.", "A Bader charge is not an oxidation state: in a salt it's usually smaller, and in an alloy it also counts how the atoms share the space.", "Our own script averages the atoms' charges, and gives any maximum of the density on a bond between two like atoms of a non-metal or metalloid to those atoms.", "Electrons between the atoms, as in an electride, count as an atom's unless the density has a maximum there."], "values": {"mean_charges_e": {"Ca": 1.42, "Mg": 1.47, "Ag": -0.89, "Ga": -0.25}, "charges_of_unlike_sites_e": {"Ag1": -0.52, "Ag2": -0.49, "Ag3": -1.28, "Ga1": -0.41, "Ga2": -0.17}, "mean_basin_volumes_Å3": {"Ca": 15.1, "Mg": 7.5, "Ag": 26.7, "Ga": 22.0}}, "structure": {"cell": {"a": 4.279, "c": 11.49}, "sites": [["Ca", "2g", 0, 0.5, 0.2633], ["Mg", "1a", 0, 0, 0], ["Ag", "1c", 0.5, 0.5, 0.5], ["Ag", "1d", 0, 0, 0.5], ["Ag", "2g", 0, 0.5, 0.8548], ["Ga", "1b", 0.5, 0.5, 0], ["Ga", "2g", 0, 0.5, 0.6334]], "relaxed_in": "r²SCAN", "starting_structure": "a calculated one from the Alexandria database"}, "ground_state": {"method": "r²SCAN", "program": "our DFT code", "energy_above_hull_meV_per_atom": 88, "magnetic_order": "none"}, "run_times": {"this_property": ["Our DFT code, r²SCAN single point with Bader charges (10 atoms, 384 k-points): 33 s on 4 vCPUs (AMD EPYC)."]}}